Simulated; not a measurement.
{"material": "amorphous SrTiO₃", "defect": "Ge in place of Ti", "method": "These results are calculated by density functional theory, in the hybrid HSE06 unless a key names another functional. The film is modelled by 6 periodic cells, with no surface, which were chosen from 8 for a low energy and a wide gap. First the learned potential PET-MAD-S 1.6 quenched them from the melt at about 60 K/ps, with springs to keep hot anions from pairing. r²SCAN then aged each by keeping whichever of over 100 local disturbances lowered it, and r²SCAN+rVV10 relaxed it to zero stress. Plain r²SCAN then relaxed its atoms once more. Each site is a random Ti atom of a cell. The film only relaxes about the defect, and isn't melted or annealed with it, so an impurity that was there during growth may be bonded otherwise. Our plane-wave PAW DFT code relaxed each charge at fixed volume and spin, first in r²SCAN (500 eV) from distorted starts and from the neighbouring charges' structures, and then in HSE06 (450 eV) from the best of those, at Γ. Spin–orbit coupling and zero-point motion are left out. Charged cells have Kumagai and Oba's correction, and vertical levels that of Gake et al., both in our own code, with the film's dielectric constants from perturbation theory in r²SCAN, at Γ in one to three of its cells.", "known_error": "In our tests, mostly on vacancies, H and main-group guests in oxides and nitrides, a site's thermodynamic level in HSE06 moved by 0.05 eV in VASP at the same structures (root mean square), by 0.2 in a cell four times as large, and by 0.2 with 60% more starts, which moved a mean of six sites by 0.1. Most hardly moved, and a few by 1 eV or more. Those starts moved HSE06's vertical levels by 0.4 eV, and formation energies in both HSE06 and r²SCAN by 0.2, apart from two sites in Si₃N₄. Where we compared them, HSE06's gaps of such cells lay from about 1.5 eV under measured ones (SiO₂ and AlN) to about 1 over (Nb₂O₅), so whether a level near an edge is in a real film's gap isn't settled.", "check_against_measurements": "In HSE06, eleven vertical levels in amorphous oxides were 0.9 eV from measured absorption, photoemission and detrapping energies (root mean square), which misses our bar of 0.6, though an absorption also has the attraction that these leave out. The error in a change was 1.2 eV, against 2.1 for predicting none. HSE06's thermodynamic levels in two silicate glasses failed against redox potentials in melts: under 80% of pairs were in order, and changes were worse than predicting none. A melt compensates each charge and these cells don't, and the errors follow the defect's charge, by about 1 eV for each unit.", "definitions": "A level is the Fermi level at which two relaxed charges are equal in energy, whatever barrier lies between them. A vertical level keeps the atoms of its first charge, and has no attraction between electron and hole. Each method's edges are its own highest filled and lowest empty levels of the same cell with nothing added. They can be tail states, and they and the film's own traps can lie on the miscoordinated atoms that a fast quench leaves. U is the level at which a charge gains an electron less that at which it loses one. It is given only at sites where every carrier is on or beside the defect, and the spin on the Ge changes in both steps with no bond between anions made or broken, so its mean needn't be the difference of the mean levels. A carrier counts as spread if under about half of it lies in a sphere of 15 atoms' volume. So small a cell can't hold a shallow, hydrogen-like state. A state with no unpaired electron is spin-restricted. Each method has its own state of each charge, which is the lowest that it found, except that one with a spread carrier has to be 0.7 eV lower to count, and one with a carrier trapped elsewhere 0.5 eV. Charges that weren't tried can be lower, as the film itself can trap further carriers. A bond is any contact within 0.45 Å of the covalent radii's sum that no third atom bridges at over 80°. Formation energies have the Fermi level at the method's own valence edge, and exchange atoms with Ge and ω-Ti. They leave out what the glass itself gained, where undoing the defect shows a gain. If the Ge held all the change, its formal valence would be the charge plus 4. An atom's spin or share is that in its Voronoi cell.", "charges_tried": ["+1", "0", "−1", "−2"], "site": "1 of 6", "place_angstrom": [6.34, 10.05, 1.13], "bonds_of_the_Ti_that_was_there_in_r2scan": "O at 1.77, O at 1.82, O at 1.94, O at 2.00, O at 2.03 Å", "the_host_cells_atoms_by_number_of_bonds_in_r2scan": {"O": {"2": 1, "3": 10, "4": 48, "5": 4}, "Sr": {"5": 1, "6": 8, "7": 9, "8": 2, "9": 1}, "Ti": {"4": 3, "5": 17, "6": 1}}, "structure_before_relaxing_made_from_the_r2scan_host": {"lattice_angstrom": [[11.994, 0.197, -0.07], [0.201, 11.336, -0.005], [-0.07, -0.004, 11.372]], "positions_angstrom": {"O1": [6.09, 8.3, 1.31], "O2": [8.15, 10.13, 2.03], "O3": [11.66, 6.28, 7.57], "O4": [7.98, 3.08, 9.49], "O5": [3.28, 1.08, 1.84], "O6": [11.63, 4.36, 5.38], "O7": [2.01, 10.99, 9.02], "O8": [2.81, 3.85, 11.35], "O9": [4.29, 8.59, 3.77], "O10": [4.57, 6.21, 6.35], "O11": [7.09, 2.88, 3.78], "O12": [4.93, 10.62, 11.41], "O13": [2.31, 11.49, 6.18], "O14": [8.12, 6.04, 11.34], "O15": [1.12, 10.56, 0.79], "O16": [10.09, 4.33, 10.76], "O17": [11.24, 0.11, 7.97], "O18": [6.34, 3.1, 7.26], "O19": [0.9, 2.16, 8.48], "O20": [9.25, 8.57, 6.23], "O21": [9.56, 2.93, 4.23], "O22": [7.79, 4.93, 5.82], "O23": [4.37, 6.12, -0.12], "O24": [10.22, 0.07, 12.96], "O25": [8.97, 10.88, 7.54], "O26": [0.01, 1.77, 0.14], "O27": [7.5, 10.69, 4.61], "O28": [1.39, 10.62, 3.68], "O29": [10.06, -0.73, 5.0], "O30": [4.81, 1.34, 4.69], "O31": [5.45, 10.7, 2.8], "O32": [4.74, 3.23, 2.61], "O33": [8.25, 8.43, 8.92], "O34": [5.12, 7.76, 8.53], "O35": [9.58, 11.14, 10.25], "O36": [4.48, 2.45, 9.77], "O37": [12.39, 13.31, 2.86], "O38": [6.13, 3.93, 0.17], "O39": [0.68, 5.22, 2.01], "O40": [6.35, 1.45, 1.65], "O41": [8.4, 3.33, 1.28], "O42": [7.12, 8.16, 4.42], "O43": [5.22, 9.85, 6.03], "O44": [9.83, 8.31, 3.54], "O45": [2.27, 2.15, 4.55], "O46": [6.62, 10.97, 8.75], "O47": [-0.22, 1.33, 5.84], "O48": [4.57, 4.8, 8.81], "O49": [4.4, 1.14, 7.47], "O50": [8.0, 5.59, 8.46], "O51": [9.63, 3.23, 7.26], "O52": [2.21, 7.55, 1.83], "O53": [7.51, 9.99, 11.02], "O54": [2.61, 8.08, 7.53], "O55": [3.04, 5.38, 3.61], "O56": [10.24, 8.73, 0.45], "O57": [9.45, 5.47, 3.42], "O58": [0.33, 7.6, 9.86], "O59": [11.9, 8.99, 7.14], "O60": [0.78, 7.37, 4.32], "O61": [3.47, 3.27, 6.62], "O62": [6.75, 5.18, 2.92], "O63": [2.16, 5.92, 8.65], "Sr64": [9.96, 6.74, 9.65], "Sr65": [6.41, 1.33, 10.59], "Sr66": [4.73, 6.64, 2.34], "Sr67": [5.03, 4.28, 4.93], "Sr68": [2.3, 3.32, 2.38], "Sr69": [2.48, 8.97, 5.35], "Sr70": [6.99, 7.32, 6.85], "Sr71": [1.75, 6.1, 11.19], "Sr72": [6.67, 0.59, 6.54], "Sr73": [11.78, 9.18, 2.56], "Sr74": [-0.04, 9.91, 10.06], "Sr75": [8.47, 0.95, 3.17], "Sr76": [4.3, 10.08, 8.4], "Sr77": [3.23, 9.9, 1.84], "Sr78": [10.38, 2.11, 9.43], "Sr79": [2.38, 1.46, 10.65], "Sr80": [1.27, 4.2, 7.23], "Sr81": [10.74, 3.95, 1.96], "Sr82": [6.41, 7.42, 10.43], "Sr83": [8.27, 7.2, 2.15], "Sr84": [10.73, 6.7, 5.3], "Ti85": [4.41, 4.39, 10.7], "Ti86": [0.86, 7.32, 8.16], "Ti87": [8.32, 4.26, 11.03], "Ti88": [5.77, 9.5, 4.38], "Ti89": [11.96, 0.8, 1.38], "Ti90": [1.63, 6.36, 3.08], "Ti91": [0.91, 0.54, 7.72], "Ti92": [4.81, 1.26, 2.72], "Ti93": [3.47, 1.47, 5.9], "Ti94": [9.3, 10.22, 0.55], "Ti95": [7.97, 4.0, 7.76], "Ti96": [8.2, 10.2, 9.12], "Ti97": [0.95, 0.9, 4.45], "Ti98": [10.62, 2.98, 5.68], "Ti99": [3.86, 6.63, 7.9], "Ti100": [8.18, 4.41, 4.14], "Ti101": [8.75, 9.27, 4.61], "Ti102": [10.47, 10.13, 6.71], "Ti103": [6.5, 3.46, 2.02], "Ti104": [4.69, 3.03, 8.06], "Ge105": [6.34, 10.05, 1.13]}}, "gap_in_hse06_ev": 4.8, "gap_in_r2scan_ev": 3.48, "levels": [{"charges": "+1/0", "above_valence_edge_in_hse06_ev": 0.97, "below_conduction_edge_in_hse06_ev": 3.83, "above_valence_edge_in_r2scan_ev": 0.23, "notes_on_hse06": ["Here the spin changes on the atoms beside the Ge, and hardly on the Ge itself."]}, {"charges": "0/−1", "above_valence_edge_in_hse06_ev": 4.12, "below_conduction_edge_in_hse06_ev": 0.68, "above_valence_edge_in_r2scan_ev": 3.4, "notes_on_hse06": ["Here a carrier lies mainly on the film's atoms beyond the defect's first neighbours at charge −1, in a trap that the film has anyway or that the defect made."]}, {"charges": "−1/−2", "above_valence_edge_in_hse06_ev": 4.2, "below_conduction_edge_in_hse06_ev": 0.6, "above_valence_edge_in_r2scan_ev": 3.33, "notes_on_hse06": ["Here a carrier lies mainly on the film's atoms beyond the defect's first neighbours at charge −1, in a trap that the film has anyway or that the defect made."]}], "vertical_levels": [{"from_charge": "+1", "to_charge": "0", "above_valence_edge_in_hse06_ev": 2.62, "below_conduction_edge_in_hse06_ev": 2.18}, {"from_charge": "−2", "to_charge": "−1", "above_valence_edge_in_hse06_ev": 1.38, "below_conduction_edge_in_hse06_ev": 3.42}], "states_in_hse06": [{"charge": "+1", "unpaired_electrons": 1, "carriers": "on or beside the defect", "lowest_of_the_charges_tried_at_fermi_levels": "below 0.97 eV", "formation_energy_in_r2scan_ev": 4.37, "correction_included_in_hse06_ev": 0.08, "bonds_of_the_added_Ge": "O at 1.74, O at 1.81, O at 1.82, O at 1.84, O at 1.98 Å", "atoms_with_most_spin": [{"atom": "O12", "spin": 0.91, "from_the_added_atom_angstrom": 2.0, "bonds": "Ge at 1.98, Sr at 2.67, Sr at 2.78 Å"}], "other_minima": [{"uncorrected_energy_over_this_in_hse06_ev": -0.18, "unpaired_electrons": 1, "carriers": "some trapped elsewhere in the film"}, {"uncorrected_energy_over_this_in_hse06_ev": 0.08, "unpaired_electrons": 1}], "unpaired_electrons_tried_in_either_method": [1], "starts": {"HSE06": 4, "r²SCAN": 13}, "largest_force_ev_per_angstrom": 0.039, "relaxed_positions_of_atoms_that_moved_over_0.15_angstrom": {"O1": [6.18, 8.3, 1.1], "O2": [8.17, 9.99, 2.07], "O5": [3.4, 1.04, 1.71], "O26": [-0.02, 1.66, 0.03], "O30": [4.8, 1.12, 4.62], "O31": [5.59, 10.66, 2.63], "O33": [8.12, 8.47, 9.12], "O35": [9.67, 11.01, 10.26], "O53": [7.51, 10.45, 11.18], "O59": [11.76, 8.97, 7.32], "Sr79": [2.29, 1.54, 10.52], "Sr82": [6.34, 7.1, 10.36], "Ge105": [6.53, 10.0, 1.23]}}, {"charge": "0", "unpaired_electrons": 0, "lowest_of_the_charges_tried_at_fermi_levels": "above 0.97 eV and below 4.12 eV", "formation_energy_in_r2scan_ev": 4.6, "bonds_of_the_added_Ge": "O at 1.74, O at 1.74, O at 1.77, O at 1.80 Å", "other_minima": [{"uncorrected_energy_over_this_in_hse06_ev": 0.06, "unpaired_electrons": 0}], "unpaired_electrons_tried_in_either_method": [0], "starts": {"HSE06": 2, "r²SCAN": 11}, "largest_force_ev_per_angstrom": 0.037, "relaxed_positions_of_atoms_that_moved_over_0.15_angstrom": {"O1": [6.28, 8.21, 1.07], "O2": [8.7, 9.94, 2.4], "O4": [8.12, 3.24, 9.57], "O9": [4.33, 8.76, 3.67], "O10": [4.43, 6.31, 6.32], "O12": [4.58, 10.23, 11.19], "O14": [8.29, 6.04, 11.36], "O15": [0.96, 10.52, 0.88], "O16": [10.27, 4.3, 10.94], "O18": [6.44, 3.02, 7.42], "O24": [10.12, 0.37, 12.89], "O26": [0.13, 1.73, 0.01], "O30": [4.73, 0.96, 4.58], "O31": [5.62, 10.65, 2.42], "O33": [8.16, 8.53, 9.23], "O43": [5.38, 9.69, 6.05], "O44": [9.91, 8.12, 3.66], "O46": [6.63, 11.09, 8.9], "O53": [7.43, 10.51, 11.42], "O56": [10.31, 8.89, 0.44], "O59": [11.73, 8.9, 7.21], "Sr65": [6.58, 1.54, 10.62], "Sr66": [4.73, 6.79, 2.24], "Sr67": [4.94, 4.46, 4.9], "Sr69": [2.63, 8.94, 5.36], "Sr70": [6.9, 7.49, 6.78], "Sr73": [11.72, 9.25, 2.71], "Sr76": [4.34, 10.07, 8.61], "Sr81": [10.75, 3.99, 2.19], "Sr82": [6.38, 7.0, 10.31], "Ti87": [8.53, 4.28, 11.14], "Ti94": [9.33, 10.31, 0.74], "Ti96": [8.2, 10.3, 9.23], "Ti101": [8.81, 9.3, 4.44], "Ge105": [6.03, 9.91, 0.83]}}, {"charge": "−1", "unpaired_electrons": 1, "carriers": "some trapped elsewhere in the film", "lowest_of_the_charges_tried_at_fermi_levels": "above 4.12 eV and below 4.20 eV", "formation_energy_in_r2scan_ev": 8.0, "correction_included_in_hse06_ev": 0.14, "bonds_of_the_added_Ge": "O at 1.74, O at 1.74, O at 1.77, O at 1.80 Å", "atoms_with_most_spin": [{"atom": "Ti97", "spin": 0.78, "from_the_added_atom_angstrom": 6.4, "bonds": "O at 1.83, O at 1.94, O at 1.97, O at 2.06, O at 2.17 Å"}], "other_minima": [{"uncorrected_energy_over_this_in_hse06_ev": 0.84, "unpaired_electrons": 1, "carriers": "on or beside the defect"}], "unpaired_electrons_tried_in_either_method": [1], "starts": {"HSE06": 3, "r²SCAN": 21}, "largest_force_ev_per_angstrom": 0.027, "relaxed_positions_of_atoms_that_moved_over_0.15_angstrom": {"O1": [6.29, 8.19, 1.04], "O2": [8.67, 9.92, 2.37], "O4": [8.14, 3.25, 9.58], "O9": [4.36, 8.73, 3.65], "O12": [4.58, 10.2, 11.16], "O14": [8.3, 6.03, 11.34], "O15": [0.96, 10.5, 0.87], "O16": [10.3, 4.31, 10.95], "O18": [6.46, 3.0, 7.42], "O24": [10.11, 0.34, 12.88], "O26": [0.09, 1.67, -0.07], "O28": [1.48, 10.5, 3.72], "O30": [4.7, 0.93, 4.54], "O31": [5.63, 10.63, 2.39], "O33": [8.14, 8.52, 9.22], "O37": [12.49, 13.29, 2.72], "O43": [5.4, 9.67, 6.03], "O44": [9.93, 8.14, 3.64], "O45": [2.31, 2.29, 4.61], "O46": [6.62, 11.09, 8.89], "O53": [7.43, 10.5, 11.39], "O56": [10.3, 8.87, 0.42], "O59": [11.7, 8.88, 7.23], "Sr65": [6.58, 1.55, 10.61], "Sr66": [4.74, 6.77, 2.22], "Sr67": [4.94, 4.44, 4.88], "Sr69": [2.65, 8.93, 5.33], "Sr70": [6.9, 7.49, 6.77], "Sr76": [4.31, 10.09, 8.57], "Sr81": [10.77, 3.96, 2.22], "Sr82": [6.37, 6.95, 10.29], "Ti87": [8.56, 4.27, 11.14], "Ti94": [9.33, 10.29, 0.73], "Ti101": [8.83, 9.3, 4.44], "Ge105": [6.03, 9.89, 0.8]}}, {"charge": "−2", "unpaired_electrons": 0, "carriers": "on or beside the defect", "lowest_of_the_charges_tried_at_fermi_levels": "above 4.20 eV", "formation_energy_in_r2scan_ev": 11.33, "correction_included_in_hse06_ev": 0.43, "bonds_of_the_added_Ge": "O at 1.78, O at 1.90, O at 1.91, Ti at 3.12, Sr at 3.25 Å", "other_minima": [{"uncorrected_energy_over_this_in_hse06_ev": -0.04, "unpaired_electrons": 2, "carriers": "some trapped elsewhere in the film"}, {"uncorrected_energy_over_this_in_hse06_ev": 0.14, "unpaired_electrons": 0}], "unpaired_electrons_tried_in_either_method": [0, 2], "starts": {"HSE06": 3, "r²SCAN": 33}, "largest_force_ev_per_angstrom": 0.046, "relaxed_positions_of_atoms_that_moved_over_0.15_angstrom": {"O1": [6.52, 7.92, 1.06], "O2": [8.34, 9.83, 2.18], "O4": [8.1, 3.22, 9.42], "O5": [3.43, 1.22, 1.62], "O7": [1.84, 11.0, 8.75], "O9": [4.44, 8.48, 3.63], "O12": [4.02, 10.74, 10.78], "O13": [2.34, 11.57, 6.05], "O14": [8.34, 5.86, 11.25], "O15": [1.06, 10.41, 0.83], "O16": [10.24, 4.07, 10.89], "O17": [11.12, 0.16, 7.75], "O19": [0.75, 2.18, 8.29], "O25": [8.85, 10.81, 7.64], "O26": [-0.03, 1.43, -0.12], "O29": [9.88, -0.66, 5.05], "O30": [5.04, 1.74, 4.98], "O31": [4.7, 11.0, 3.58], "O32": [4.76, 3.35, 2.73], "O33": [8.12, 8.43, 9.07], "O35": [9.68, 10.96, 10.25], "O37": [12.56, 13.25, 2.67], "O38": [6.03, 3.92, 0.28], "O40": [6.24, 1.43, 1.96], "O43": [5.24, 9.64, 6.08], "O45": [2.6, 1.95, 4.23], "O47": [-0.11, 1.35, 5.62], "O50": [8.01, 5.69, 8.31], "O53": [7.54, 10.2, 11.23], "O59": [11.69, 8.95, 7.25], "Sr65": [5.69, 0.78, 10.98], "Sr66": [4.89, 6.6, 2.27], "Sr69": [2.67, 8.98, 5.23], "Sr70": [6.89, 7.45, 6.78], "Sr73": [11.91, 9.09, 2.52], "Sr74": [0.01, 9.96, 9.93], "Sr76": [4.16, 10.06, 8.52], "Sr77": [3.4, 10.0, 1.61], "Sr78": [10.32, 2.03, 9.31], "Sr79": [2.34, 1.33, 10.48], "Sr82": [6.4, 6.92, 10.28], "Sr83": [8.55, 7.08, 2.04], "Ti87": [8.49, 4.09, 11.07], "Ti91": [0.8, 0.59, 7.49], "Ti92": [4.64, 1.35, 2.93], "Ti96": [8.1, 10.19, 9.26], "Ti97": [1.14, 0.85, 4.31], "Ti101": [8.7, 9.24, 4.47], "Ti102": [10.28, 10.11, 6.72], "Ge105": [6.62, 9.67, 1.4]}}]}